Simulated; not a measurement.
{"formula": "Sc2ZnSi", "space_group": "P2_1/m", "property": "electric field gradients and quadrupole couplings", "method": {"name": "r²SCAN", "program": "dft", "known_error": "In our tests on 74 crystals, none a known magnet or with a U, 83 quadrupole couplings lay typically 10% from the measured ones, but small ones can be far off, and in four salts with nearly degenerate d orbitals Fe's Mössbauer splittings were mostly 1.6 to 3 times too large."}, "notes": ["The gradients are for atoms at rest. Vzz is the tensor's principal value of largest size. A coupling is the size of eQVzz/h, for the isotope's tabulated quadrupole moment Q (Stone, IAEA, INDC(NDS)-0833, 2021). A site's number counts its element's sites in the structure's order.", "The gradients are those of the magnetic state, whose order, uneven filling of the orbitals or slight distortion can give a site a gradient or an asymmetry that the structure's symmetry forbids. Where it makes a site's atoms differ, the largest is given. An NQR line leaves out the hyperfine field of that order, which would split it."], "caution": "Some of these results are doubtful; see the notes after them.", "structure": {"cell": {"a": 5.405, "b": 3.847, "c": 7.735, "beta": 109.2}, "sites": [["Sc", "2e", 0.2056, 0.25, 0.4267], ["Sc", "2e", 0.7168, 0.25, 0.9316], ["Zn", "2e", 0.6318, 0.25, 0.2886], ["Si", "2e", 0.1403, 0.25, 0.7885]], "relaxed_in": "r²SCAN", "starting_structure": "a calculated one from the Alexandria database"}, "values": {"sites": {"Sc1": {"Vzz_1e21_V_per_m2": -0.83, "asymmetry": 0.83, "Vzz_axis": "towards a neighbouring Zn", "isotope": "45Sc", "quadrupole_coupling_size_MHz": 4.4, "highest_NQR_line_MHz": 0.873}, "Sc2": {"Vzz_1e21_V_per_m2": 0.65, "asymmetry": 0.05, "Vzz_axis": "at 50° to its shortest bond (to Si)", "isotope": "45Sc", "quadrupole_coupling_size_MHz": 3.46, "highest_NQR_line_MHz": 0.741}, "Zn": {"Vzz_1e21_V_per_m2": 1.65, "asymmetry": 0.43, "isotope": "67Zn", "quadrupole_coupling_size_MHz": 4.88, "highest_NQR_line_MHz": 1.42}, "Si": {"Vzz_1e21_V_per_m2": -0.37, "asymmetry": 0.46}}}, "ground_state": {"method": "r²SCAN", "program": "dft", "energy_above_hull_meV_per_atom": 65, "magnetic_order": "ferromagnetic", "kind_of_order_is_decided_in_this_method": false}, "notes_on_the_results": {"notes": ["At Zn and Si, a coarser mesh of k-points may change the gradient by up to a quarter, or by 0.04 × 10²¹ V/m² where it is small.", "Where the asymmetry is near 1, Vzz's sign and axis say little.", "The remaining notes are on the crystal's structure and ground state.", "The magnetic order is undecided, since the lowest states are too close to rank with confidence. DFT often gives a metal weak moments that the real one lacks, so this one's may not be real."]}, "run_times": {"this_property": ["r²SCAN single point with electric field gradients, 2 runs (8 atoms, spin-polarised): 62 s (1,260 k-points) and 1.7 min (2,574 k-points) on 16 vCPUs (AMD EPYC)."]}}